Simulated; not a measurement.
{"formula": "CuRuF6", "space_group": "P-1", "property": "effective masses", "method": {"name": "r²SCAN without spin–orbit coupling or phonons, as the bare bands' conductivity masses, averaged over each edge's carriers at 300 K", "program": "The DFT code and BoltzTraP2 26.3.1", "known_error": "We have no test on magnets or on bands as narrow as its holes', whose masses depend strongly on the functional, and whose real carriers often hop as small polarons."}, "notes": ["A carrier's mass is the harmonic mean over directions.", "The distance to the next band is the least at one k-point, among the states within 0.1 eV of the edge.", "A density-of-states mass is that of one band with both spins which would hold as many carriers.", "The moments are held in their order, which a real crystal may have lost at 300 K. Another order, even of nearly the same energy, can halve or double a heavy mass.", "Coordinates of k are in the reciprocal axes of the conventional cell.", "The remaining notes are on the crystal's structure and ground state.", "r²SCAN can choose the wrong magnetic order, or give one to a crystal that really has none."], "caution": "Some of these results are doubtful; see the notes after them.", "values": {"electron_mass_mₑ": 2.7, "electron_masses_by_direction_mₑ": {"at 37° from c": 1.5, "at 38° from the normal to the bc plane": 3.4, "at 14° from the normal to the ac plane": 6.0}, "electron_density_of_states_mass_mₑ": 2.8, "effective_density_of_conduction_states_at_300_K_per_cm3": 1.2e+20, "conduction_bottom_at": "near k = (−0.52, 0.2, 0.5)", "distance_to_the_next_conduction_band_of_its_spin_eV": 0.37, "distance_to_the_conduction_bottom_of_the_other_spin_eV": 1.75, "hole_mass_mₑ": 3.3, "hole_masses_by_direction_mₑ": {"at 7° from c": 1.7, "at 13° from the normal to the ac plane": 5.3, "at 14° from a": 8.6}, "hole_density_of_states_mass_mₑ": 4.6, "effective_density_of_valence_states_at_300_K_per_cm3": 2.5e+20, "valence_top_at": "near k = (0.3, −0.11, 0.44)", "distance_to_the_next_valence_band_of_its_spin_eV": 0.47, "distance_to_the_valence_top_of_the_other_spin_eV": 0.77}, "structure": {"cell": {"a": 4.903, "b": 4.966, "c": 5.288, "alpha": 115.78, "beta": 90.05, "gamma": 117.91}, "sites": [["Cu", "1a", 0, 0, 0], ["Ru", "1f", 0.5, 0, 0.5], ["F", "2i", 0.1113, 0.8703, 0.26], ["F", "2i", 0.26, 0.8642, 0.7605], ["F", "2i", 0.4121, 0.5429, 0.2666]], "relaxed_in": "r²SCAN", "starting_structure": "a calculated one from the Open Quantum Materials Database"}, "ground_state": {"method": "r²SCAN", "program": "dft", "energy_above_hull_meV_per_atom": 0, "magnetic_order": "ferromagnetic"}, "notes_on_the_results": {"notes": ["The gap of these bands, 0.26 eV, is well under HSE06's, 2.52, but HSE06 can overstate the gaps of such compounds, so either may be the nearer.", "The remaining notes are on the crystal's structure and ground state.", "The crystal's relaxation began in space group R-3 with 8 atoms in the primitive cell, and didn't keep that symmetry.", "The gap depends on the magnetic order: on the k-points of the final runs in r²SCAN, an order with opposed spins at +3.1 meV per Cu or Ru atom has a gap about 0.4 eV wider than the given order's.", "Without a U, the gap in r²SCAN of a compound with moments on an open d shell can be several times too narrow.", "The ground state leaves out spin–orbit coupling, which is strong on Ru, and can change or remove the moments, and with them the order and any gap."]}, "run_times": {"this_property": ["r²SCAN single point with band energies, 6 runs (8 atoms, 432 k-points, spin-polarised): from 14 s (bands at 2 k-points) to 22 s (bands at 280 k-points) on 16 vCPUs, summing to 1.8 min.", "BoltzTraP2, band interpolation and Boltzmann transport (8 atoms, 4 bands, 808 irreducible k-points): 22 s on 4 vCPUs (AMD EPYC).", "Together these used 30 vCPU-minutes."]}}